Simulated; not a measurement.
{"material": "amorphous Hf₀.₇Ga₀.₃O₁.₈₅ on InGaP₂", "family": "amorphous insulators on silicon, germanium and other cubic channels", "design": {"channel": "InGaP2", "host": "Hf", "guest": "Ga", "share": 0.3, "nitrogen": 0}, "what": "one cell of amorphous Hf₀.₇Ga₀.₃O₁.₈₅", "formula": "Ga12Hf28O74", "method": "Quenched from the melt with the learned potential PET-MAD, which also gave the vibrations, and relaxed with its cell in r²SCAN (our DFT code). The gap with vibrations is from one snapshot, so its difference from the gap at rest is noisy. A gap is at Γ. It passes over one filled level for every 20 anions, and up to as many empty ones that are spread over fewer than ten atoms. The optical permittivity is from r²SCAN in VASP.", "check_against_measurements": {"summary": "This method failed its check, against internal photoemission from one group on 12 channels and photoemission from seven groups on silicon. Between channels, a change in the insulator's conduction edge over the channel's valence edge was 0.68 eV off (root mean square), where 0.5 was allowed and predicting no change gives 0.70. A change of insulator was 0.69 eV off for electrons, against 0.64, and 0.87 for holes, against 0.92. Without silica, both were about twice as far off as predicting no change. Against internal photoemission, the conduction edges of insulators other than silica lay 0.5 eV too low on silicon, on average, and 0.5 eV too high on germanium. Barriers for holes were 0.7 eV too high on average, and Al₂O₃'s and HfO₂'s on silicon 0.9 to 2.3 eV too high. Nine of the alloy channels weren't compared, SiGe among them. The channel's gap, which the barrier for electrons subtracts, is unchecked, as are the density, the permittivity and the bonds.", "properties": {}}, "caveats": ["By our own rule, a cell is partly crystallised if its cations' strongest Bragg peak is over half a perfect crystal's. Glassy ones have 0.15 to 0.4 of it, and some lie between.", "The hybrid's gaps of these glasses can miss those of real films by about 2 eV either way. Silica's is 9.9 eV against a measured 8.9 (Afanas'ev and Stesmans, 2000)."], "quench_ps": 13.8, "partly_crystallised": false, "density_g_cm3": 7.996, "optical_permittivity_zz": 3.961, "gap_ev": {"r2scan": 4.289, "hse06": 5.386, "dielectric_dependent_pbe0": 6.157, "dielectric_dependent_pbe0_with_vibrations": 5.964}, "cations": {"Ga": {"anions_around": 4.417, "median_bond_angstrom": 1.884}, "Hf": {"anions_around": 6.5, "median_bond_angstrom": 2.111}}, "largest_force_left_ev_angstrom": 0.041, "structure_from_learned_potential": {"lattice_angstrom": [[11.362, 0.0, 0.0], [0.0, 11.362, 0.0], [0.0, 0.0, 11.362]], "sites_fractional": [["Hf", 0.9856, 0.8243, 0.2297], ["Ga", 0.4039, 0.0246, 0.373], ["Ga", 0.2029, 0.7351, 0.6432], ["Ga", 0.8519, 0.7641, 0.659], ["Hf", 0.7182, 0.2114, 0.9503], ["O", 0.2411, 0.0973, 0.3903], ["O", 0.0419, 0.8209, 0.4095], ["O", 0.6815, 0.2365, 0.1489], ["Hf", 0.7605, 0.9284, 0.0848], ["O", 0.6662, 0.3273, 0.8161], ["O", 0.5224, 0.7787, 0.8642], ["O", 0.1211, 0.9864, 0.5608], ["Hf", 0.278, 0.8183, 0.1507], ["O", 0.3028, 0.5287, 0.5572], ["O", 0.6476, 0.0013, 0.2274], ["O", 0.3312, 0.6603, 0.2372], ["O", 0.7464, 0.8714, 0.9098], ["O", 0.9156, 0.9938, 0.2668], ["O", 0.4103, 0.9789, 0.8215], ["Ga", 0.0328, 0.9734, 0.7045], ["O", 0.3958, 0.7545, 0.0324], ["Hf", 0.466, 0.3587, 0.8591], ["Ga", 0.0078, 0.6661, 0.4533], ["Hf", 0.1935, 0.9139, 0.4204], ["O", 0.4605, 0.5032, 0.9821], ["O", 0.3978, 0.4528, 0.3357], ["Hf", 0.9464, 0.3027, 0.7355], ["O", 0.1806, 0.6598, 0.8977], ["O", 0.977, 0.4459, 0.1252], ["Ga", 0.7081, 0.5417, 0.7353], ["O", 0.9307, 0.2265, 0.2097], ["Hf", 0.3508, 0.6202, 0.4128], ["Hf", 0.2154, 0.4872, 0.9082], ["O", 0.699, 0.6989, 0.6736], ["O", 0.609, 0.0251, 0.0155], ["O", 0.7725, 0.5175, 0.2484], ["O", 0.9068, 0.2292, 0.8881], ["Hf", 0.5556, 0.6566, 0.9908], ["O", 0.3673, 0.0782, 0.0988], ["Hf", 0.4394, 0.0783, 0.6627], ["O", 0.0864, 0.3392, 0.6358], ["Hf", 0.7954, 0.5169, 0.433], ["O", 0.7022, 0.4599, 0.5738], ["Hf", 0.9108, 0.4753, 0.9515], ["Hf", 0.4023, 0.5001, 0.16], ["O", 0.4005, 0.3122, 0.1569], ["O", 0.5457, 0.4909, 0.7326], ["O", 0.2346, 0.3157, 0.4704], ["O", 0.5347, 0.2346, 0.9737], ["Hf", 0.3314, 0.2792, 0.3293], ["Hf", 0.2614, 0.2067, 0.0643], ["O", 0.6839, 0.8823, 0.4931], ["O", 0.0993, 0.1273, 0.0609], ["O", 0.9379, 0.6425, 0.9951], ["O", 0.232, 0.4954, 0.0908], ["O", 0.5855, 0.9462, 0.68], ["Hf", 0.7276, 0.034, 0.6267], ["O", 0.3424, 0.7132, 0.7243], ["O", 0.3531, 0.8926, 0.2973], ["O", 0.1482, 0.8434, 0.7526], ["O", 0.8627, 0.6773, 0.5228], ["O", 0.7902, 0.3391, 0.3793], ["O", 0.9339, 0.8599, 0.0585], ["O", 0.0195, 0.1861, 0.4237], ["O", 0.5956, 0.1506, 0.5738], ["O", 0.4687, 0.1585, 0.3174], ["O", 0.7943, 0.0843, 0.4624], ["O", 0.7971, 0.8096, 0.2519], ["Hf", 0.0584, 0.7938, 0.9255], ["Hf", 0.5327, 0.1418, 0.138], ["Hf", 0.8143, 0.3501, 0.1922], ["O", 0.8568, 0.4634, 0.7718], ["O", 0.9685, 0.6498, 0.2885], ["O", 0.2594, 0.7621, 0.4867], ["O", 0.0596, 0.4162, 0.8739], ["O", 0.7805, 0.3771, 0.0152], ["O", 0.6702, 0.6489, 0.392], ["Ga", 0.9756, 0.095, 0.9599], ["Hf", 0.3366, 0.821, 0.8682], ["Hf", 0.1389, 0.4617, 0.5225], ["Hf", 0.0556, 0.1238, 0.2535], ["O", 0.9235, 0.74, 0.8014], ["O", 0.0133, 0.9692, 0.8684], ["O", 0.1357, 0.9381, 0.2407], ["O", 0.8298, 0.0803, 0.0307], ["O", 0.5515, 0.598, 0.1662], ["O", 0.8141, 0.2478, 0.6221], ["O", 0.28, 0.139, 0.6655], ["O", 0.121, 0.7261, 0.1396], ["O", 0.1735, 0.5414, 0.3593], ["O", 0.2127, 0.8781, 0.9887], ["Hf", 0.1506, 0.1722, 0.5616], ["Ga", 0.6266, 0.7323, 0.5264], ["Ga", 0.6975, 0.6625, 0.2287], ["Hf", 0.7576, 0.9559, 0.3515], ["O", 0.0926, 0.6285, 0.5942], ["O", 0.8781, 0.9254, 0.649], ["O", 0.4698, 0.2599, 0.7125], ["O", 0.2989, 0.3117, 0.9303], ["O", 0.1912, 0.2537, 0.2246], ["O", 0.3319, 0.4735, 0.7821], ["O", 0.4, 0.9804, 0.5232], ["Ga", 0.4148, 0.5734, 0.6728], ["Ga", 0.8681, 0.2262, 0.4604], ["O", 0.97, 0.4836, 0.4595], ["O", 0.7059, 0.5978, 0.8964], ["Ga", 0.8096, 0.7225, 0.9256], ["Hf", 0.0926, 0.5561, 0.1998], ["Hf", 0.6343, 0.3088, 0.6482], ["Hf", 0.5942, 0.9442, 0.8547], ["O", 0.4823, 0.6585, 0.5317], ["O", 0.7032, 0.0922, 0.8009], ["O", 0.0198, 0.1395, 0.6894], ["O", 0.6936, 0.7416, 0.0766]]}, "structure_after_r2scan": {"lattice_angstrom": [[11.346, 0.011, -0.121], [0.011, 11.088, -0.128], [-0.121, -0.128, 11.588]], "sites_fractional": [["Hf", 0.9872, 0.8243, 0.2249], ["Ga", 0.4103, 0.0207, 0.3788], ["Ga", 0.2042, 0.7423, 0.6381], ["Ga", 0.8591, 0.7611, 0.6549], ["Hf", 0.7118, 0.2099, 0.9496], ["O", 0.2465, 0.0981, 0.3967], ["O", 0.0367, 0.8289, 0.4045], ["O", 0.6745, 0.2409, 0.1566], ["Hf", 0.7611, 0.9292, 0.0859], ["O", 0.6627, 0.3288, 0.8202], ["O", 0.5164, 0.7746, 0.8666], ["O", 0.1233, 0.9843, 0.5628], ["Hf", 0.2789, 0.8235, 0.1484], ["O", 0.3002, 0.5319, 0.5549], ["O", 0.6461, 0.0001, 0.2259], ["O", 0.3247, 0.655, 0.2357], ["O", 0.746, 0.8642, 0.9139], ["O", 0.9081, 0.9975, 0.2564], ["O", 0.413, 0.9794, 0.8201], ["Ga", 0.0384, 0.9741, 0.709], ["O", 0.3963, 0.7591, 0.0357], ["Hf", 0.4662, 0.357, 0.8589], ["Ga", 0.0028, 0.6704, 0.4453], ["Hf", 0.192, 0.9164, 0.4202], ["O", 0.4526, 0.5044, 0.9822], ["O", 0.4025, 0.4508, 0.336], ["Hf", 0.9514, 0.3052, 0.7364], ["O", 0.1895, 0.6637, 0.8981], ["O", 0.9834, 0.4473, 0.1222], ["Ga", 0.7055, 0.5425, 0.7378], ["O", 0.9307, 0.2346, 0.2113], ["Hf", 0.3515, 0.6184, 0.4122], ["Hf", 0.2213, 0.4855, 0.9061], ["O", 0.7048, 0.7001, 0.6733], ["O", 0.612, 0.0272, 0.0128], ["O", 0.7764, 0.5238, 0.2544], ["O", 0.9093, 0.2404, 0.8906], ["Hf", 0.5543, 0.6595, 0.9956], ["O", 0.3637, 0.0716, 0.0969], ["Hf", 0.4405, 0.0736, 0.6649], ["O", 0.0814, 0.3443, 0.6293], ["Hf", 0.7874, 0.5171, 0.436], ["O", 0.7016, 0.4588, 0.5764], ["Hf", 0.9157, 0.4613, 0.9564], ["Hf", 0.4038, 0.4951, 0.1605], ["O", 0.4008, 0.3046, 0.1596], ["O", 0.5444, 0.4896, 0.7306], ["O", 0.237, 0.3159, 0.473], ["O", 0.5332, 0.2359, 0.9758], ["Hf", 0.3311, 0.2767, 0.3337], ["Hf", 0.2611, 0.2072, 0.0652], ["O", 0.6819, 0.8857, 0.49], ["O", 0.0961, 0.1317, 0.0637], ["O", 0.9374, 0.6378, 0.9846], ["O", 0.2334, 0.4854, 0.0862], ["O", 0.5902, 0.9345, 0.6805], ["Hf", 0.7282, 0.0291, 0.6242], ["O", 0.3408, 0.7159, 0.7224], ["O", 0.3533, 0.8894, 0.2992], ["O", 0.1536, 0.8486, 0.7545], ["O", 0.8584, 0.6838, 0.5136], ["O", 0.786, 0.3368, 0.3805], ["O", 0.9331, 0.8586, 0.0577], ["O", 0.0196, 0.1856, 0.4235], ["O", 0.5958, 0.1461, 0.5748], ["O", 0.4696, 0.1548, 0.3181], ["O", 0.7994, 0.08, 0.4654], ["O", 0.8021, 0.8036, 0.2574], ["Hf", 0.0594, 0.7952, 0.9287], ["Hf", 0.5311, 0.1398, 0.1394], ["Hf", 0.8081, 0.3532, 0.1951], ["O", 0.8536, 0.4646, 0.7767], ["O", 0.981, 0.6497, 0.2822], ["O", 0.2583, 0.7637, 0.4848], ["O", 0.0647, 0.4147, 0.869], ["O", 0.7773, 0.3764, 0.0207], ["O", 0.6584, 0.6488, 0.3941], ["Ga", 0.9736, 0.1009, 0.9603], ["Hf", 0.3331, 0.8206, 0.8703], ["Hf", 0.1355, 0.4641, 0.5173], ["Hf", 0.0532, 0.1278, 0.2524], ["O", 0.9311, 0.7383, 0.7952], ["O", 0.0108, 0.9706, 0.8701], ["O", 0.1344, 0.9421, 0.2409], ["O", 0.8292, 0.0849, 0.0274], ["O", 0.5537, 0.5875, 0.1666], ["O", 0.8154, 0.2456, 0.6252], ["O", 0.2823, 0.1386, 0.6654], ["O", 0.1223, 0.7266, 0.1308], ["O", 0.1778, 0.5328, 0.3577], ["O", 0.2115, 0.884, 0.9892], ["Hf", 0.1531, 0.1737, 0.5631], ["Ga", 0.6231, 0.7362, 0.5307], ["Ga", 0.6909, 0.6665, 0.2345], ["Hf", 0.7574, 0.955, 0.349], ["O", 0.0891, 0.6378, 0.5858], ["O", 0.8827, 0.9263, 0.6506], ["O", 0.472, 0.2555, 0.7135], ["O", 0.3014, 0.3059, 0.9295], ["O", 0.1927, 0.2531, 0.2278], ["O", 0.331, 0.4698, 0.7784], ["O", 0.4036, 0.9744, 0.5241], ["Ga", 0.4123, 0.5725, 0.672], ["Ga", 0.8683, 0.2271, 0.4636], ["O", 0.9661, 0.4883, 0.453], ["O", 0.6981, 0.6019, 0.897], ["Ga", 0.8158, 0.7167, 0.9074], ["Hf", 0.1049, 0.5547, 0.1979], ["Hf", 0.6351, 0.3075, 0.6529], ["Hf", 0.5951, 0.9395, 0.8523], ["O", 0.4806, 0.6589, 0.5363], ["O", 0.7011, 0.0909, 0.7998], ["O", 0.0282, 0.1417, 0.6951], ["O", 0.6732, 0.7556, 0.0922]]}, "run_times": ["r²SCAN and HSE06 on the channel's crystal in our DFT code (8 atoms): 85 s on 16 vCPUs (Intel Xeon).", "melt, quench and vibrations of the glass with PET-MAD, 6 runs (114 atoms): 1,248 to 3,515 s each on 4 vCPUs (AMD EPYC, Intel Xeon).", "r²SCAN relaxation of the glass in our DFT code, 6 runs (114 atoms): 141 to 385 s each on 16 vCPUs (AMD EPYC).", "levels of the glass in our DFT code, once with HSE06 and twice with dielectric-dependent PBE0, 6 runs (114 atoms): 635 to 1,113 s each on 16 vCPUs (AMD EPYC, Intel Xeon).", "melt and quench of the insulator on the channel with PET-MAD, 10 runs (234 atoms): 685 to 1,443 s each on 16 vCPUs (AMD EPYC, Intel Xeon).", "r²SCAN relaxation of the stack in our DFT code, 10 runs (234 atoms): 207 to 886 s each on 16 vCPUs (AMD EPYC, Intel Xeon)."]}